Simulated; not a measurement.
{"formula": "AgInSn", "space_group": "Ima2", "property": "Bader charges", "method": {"name": "r²SCAN, with Bader's analysis of the density", "program": "our DFT code", "known_error": "In our tests on over 100 crystals, our DFT code's and VASP's mean charges of an element differed by 0.01 e in the median, and by about 0.3 e at most, in perchlorates, where our DFT code's match a calculation with all the electrons."}, "notes": ["A Bader charge is not an oxidation state: in a salt it's usually smaller, and in an alloy it also counts how the atoms share the space.", "Our own script averages the atoms' charges, and gives any maximum of the density on a bond between two like atoms of a non-metal or metalloid to those atoms.", "Electrons between the atoms, as in an electride, count as an atom's unless the density has a maximum there.", "The values leave out spin–orbit coupling.", "The remaining notes are on the crystal's structure and ground state.", "r²SCAN puts grey tin, the reference for Sn, about 0.1 eV per atom too far below white tin, the metal (against the real difference in Mehl et al., arXiv:2010.07168). So a metal's formation energy can be about 0.1 eV too high for each Sn atom, as our fit to measured intermetallics also finds, with a wide scatter. That changes its energy above the hull only where elemental Sn is a competing phase."], "values": {"mean_charges_e": {"Ag": -0.36, "In": 0.28, "Sn": 0.08}, "mean_basin_volumes_Å3": {"Ag": 19.9, "In": 23.1, "Sn": 25.9}}, "structure": {"cell": {"a": 5.805, "b": 6.9, "c": 6.874}, "sites": [["Ag", "4a", 0, 0, 0], ["In", "4b", 0.25, 0.1594, 0.3399], ["Sn", "4b", 0.25, 0.6541, 0.1526]], "relaxed_in": "r²SCAN", "starting_structure": "a calculated one from the Alexandria database"}, "ground_state": {"method": "r²SCAN", "program": "our DFT code", "energy_above_hull_meV_per_atom": 89, "magnetic_order": "none"}, "run_times": {"this_property": ["Our DFT code, r²SCAN single point with Bader charges (6 atoms, 9×9×9 k-mesh): 31 s on 4 vCPUs (AMD EPYC)."]}}